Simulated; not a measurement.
{"material": "I4/m Ti₅Te₄(100) on Pm-3m NbO(110)", "family": "joints between two conductors", "design": {"substrate": "NbO", "film": "Ti5Te4", "fit": 1}, "method": "One abrupt interface between two stoichiometric slabs in vacuum, at 0 K, with the film strained to the substrate. Indices are on the axes of each space group's standard setting. Each crystal was relaxed beforehand in r²SCAN+rVV10 in VASP. The learned potential PET-MAD ranked its faces and endings, and with D3 chose the arrangement, and but for magnetic metals and some other magnets set the film's thinning and inner displacements and each slab's far face, which DFT holds as they are. r²SCAN+rVV10 in our DFT code (PAW, 480 eV, dipole correction) relaxed up to 6 Å on each side of the interface, and the same atoms of each slab alone, for up to three pairs of endings. The values are those of the pair with the highest work of separation less the cost of its two cuts, which is the potential's less what the bare slabs gain in DFT.", "check_against_measurements": {"summary": "The works were compared with published values for 30 pairs. The 6 pairs of solid elements, whose values rest on estimated surface energies, were 0.27 J/m² off (root mean square), but the 24 of a metal on a carbide, nitride or boride, mostly measured as liquid drops and then raised by 28% (the median by which the solid metals' calculated surface energies exceed their liquids' measured surface tensions), were 1.3 J/m² too high on average, and their differences hardly beat predicting none (1.15 against 1.26 J/m²). The work functions of 41 faces, nearly all of elements, were 0.31 eV off, and 0.11 eV too low on average. Works between other compounds, and the distance, are unchecked. About a fifth of the library was added after this comparison: most of its magnets, ordered alloys and semimetals, every crystal of over 24 atoms, and those with Pr, Nd or a noble gas.", "properties": {"work of separation": {"bar": "missed, with an error in a change of 1.18 J/m², against a bar of 0.45 and 1.44 for predicting no change", "least_change_taken_as_resolved": "1.45 J/m²"}, "contact potential": {"bar": "missed, with an error in a change of 0.41 eV, against a bar of 0.30 and 0.82 for predicting no change", "least_change_taken_as_resolved": "0.45 eV"}}}, "warnings": ["Nothing tests how far the two crystals would react in time, or whether this interface could be grown. Other faces, endings or oxygen contents can give very different values."], "caution": "Some of these results are doubtful; see the notes after them.", "substrate": {"formula": "NbO", "space_group": "Pm-3m", "lattice_lengths_A": [4.208, 4.208, 4.208], "face": "(110)", "cells_in_the_ending": 1, "outer_planes_before_relaxing": "NbO, NbO at 1.5 Å, Nb₂O₂ at 3.0 Å (the cut goes through a plane of Nb₂O₂, and leaves it partly filled, with NbO)", "on_the_relaxed_bare_face": "each element's outermost atom lies at a depth of 0.0 Å for O and 0.4 Å for Nb", "bare_work_function_eV": 2.55}, "film": {"formula": "Ti5Te4", "space_group": "I4/m", "lattice_lengths_A": [10.152, 10.152, 3.738], "face": "(100)", "cells_in_the_ending": 1, "outer_planes_before_relaxing": "Te, Ti at 0.9 Å, Ti at 1.6 Å, Te at 2.2 Å", "on_the_relaxed_bare_face": "each element's outermost atom lies at a depth of 0.0 Å for Te and 1.2 Å for Ti", "note": "The lattice lengths are the unstrained crystal's, and the bare levels the strained film's.", "bare_work_function_eV": 3.72}, "fit": "2 cells of Ti₅Te₄(100) on 3 of NbO(110), with [001] along [1-11], in 75.1 Å² and 126 atoms; the film is strained by +1.5% and −2.5% in the plane and +0.1% along its normal", "values": {"work_of_separation_J_per_m2": 1.62, "shortest_distance_across_A": 1.92, "contact_potential_eV": 1.17}, "standard_errors": {}, "definitions": {"work_of_separation_J_per_m2": "The energy to part the interface into two relaxed slabs, with the film still strained.", "shortest_distance_across_A": "The shortest distance between an atom of the substrate and one of the film.", "contact_potential_eV": "The film's work function less the substrate's, on the bare faces that join."}, "search": ["the learned potential PET-MAD, with D3's dispersion, relaxed 32 placings, and has a work of separation of 1.72 J/m² for this one", "NbO ends, before relaxing and in one cell of its face, in NbO, NbO at 1.5 Å, Nb₂O₂ at 3.0 Å (the cut goes through a plane of Nb₂O₂, and leaves it partly filled, with NbO)", "Ti₅Te₄ ends, before relaxing and in one cell of its face, in Te, Ti at 0.9 Å, Ti at 1.6 Å, Te at 2.2 Å"], "other_endings": [], "bonding": "shortest distance across 1.92 Å (Ti–O, the film's atom first); contacts within 1.17 times their covalent radii and 0.7 Å of both atoms' shortest: Ti–O 5.3 per nm² at 1.92–2.08 Å, Ti–Nb 1.3 per nm² at 2.65 Å, Te–Nb 10.6 per nm² at 2.86–3.35 Å", "structure": {"cell_A": [[4.208, 5.952, 0.0], [-8.417, 5.952, 0.0], [0.0, 0.0, 43.2]], "symbols": "Nb O Nb O Nb Nb O O Nb O Nb Nb O O Nb O Nb Nb O O Nb O Nb O Nb O Nb O Nb Nb O O Nb O Nb Nb O O Nb O Nb Nb O O Nb O Nb O Nb O Nb O Nb Nb O O Nb O Nb Nb O O Nb O Nb Nb O O Nb O Nb O Te Ti Ti Te Ti Te Ti Ti Te Te Ti Ti Te Ti Te Ti Ti Te Te Ti Ti Te Ti Te Ti Ti Te Te Ti Ti Te Ti Te Ti Ti Te Te Ti Ti Te Ti Te Ti Ti Te Te Ti Ti Te Ti Te Ti Ti Te", "substrate_atoms": 72, "positions_from_the_learned_potential_A": [[-2.11, 7.32, 7.92], [-4.22, 7.07, 7.49], [-4.21, 6.05, 9.24], [-2.12, 8.88, 9.08], [-2.11, 10.34, 10.52], [-2.11, 7.37, 10.56], [-4.21, 7.35, 10.74], [-4.22, 10.27, 10.39], [-4.2, 8.96, 12.09], [-2.11, 5.91, 12.07], [-2.1, 7.44, 13.57], [-6.31, 4.46, 13.57], [-4.21, 10.42, 13.57], [-4.21, 7.44, 13.57], [-4.18, 5.99, 15.04], [-2.14, 8.91, 15.05], [-2.1, 10.37, 16.57], [-2.13, 7.35, 16.54], [-4.18, 7.5, 16.61], [-4.19, 10.43, 16.63], [-3.91, 9.01, 18.2], [-2.11, 5.89, 17.98], [-5.89, 4.8, 19.35], [-3.07, 9.57, 20.02], [-6.32, 7.32, 7.92], [-0.01, 1.12, 7.49], [-0.0, 0.1, 9.24], [-6.32, 8.88, 9.08], [2.1, 4.39, 10.52], [-6.32, 7.37, 10.56], [-0.0, 1.4, 10.74], [-0.01, 4.31, 10.39], [0.0, 3.01, 12.09], [-6.32, 5.91, 12.07], [-6.31, 7.44, 13.57], [2.1, 4.46, 13.57], [0.0, 4.46, 13.57], [-0.0, 1.49, 13.57], [4.15, 5.95, 15.07], [2.11, 3.02, 15.04], [2.14, 4.49, 16.66], [-6.26, 7.5, 16.52], [-0.01, 1.47, 16.54], [-0.0, 4.45, 16.5], [-0.16, 2.98, 17.97], [-6.15, 6.0, 17.81], [2.13, 3.06, 19.44], [0.44, 4.45, 19.29], [2.1, 7.32, 7.92], [-0.01, 7.07, 7.49], [-0.0, 6.05, 9.24], [-2.12, 2.93, 9.08], [-2.11, 4.39, 10.52], [2.1, 7.37, 10.56], [-0.0, 7.35, 10.74], [-4.22, 4.31, 10.39], [-4.2, 3.01, 12.09], [2.1, 5.91, 12.07], [2.1, 7.44, 13.57], [-2.1, 4.46, 13.57], [-4.21, 4.46, 13.57], [0.0, 7.44, 13.57], [0.05, 5.94, 15.05], [-2.1, 2.96, 15.03], [-2.12, 4.39, 16.6], [2.09, 7.37, 16.52], [-0.02, 7.35, 16.59], [-4.22, 4.37, 16.32], [-4.28, 3.03, 17.85], [1.97, 6.01, 18.01], [-2.6, 4.5, 19.36], [-4.44, 3.47, 19.77], [1.13, 4.5, 35.71], [-4.84, 10.95, 34.51], [1.3, 6.6, 33.91], [-4.42, 8.42, 33.44], [1.65, 4.14, 32.76], [-0.76, 5.83, 32.24], [-4.12, 10.44, 31.51], [1.62, 6.38, 30.89], [-2.0, 8.95, 30.56], [2.13, 3.79, 29.92], [-1.54, 6.39, 29.63], [-4.14, 8.23, 28.98], [0.81, 6.95, 28.31], [-1.51, 8.6, 27.72], [-3.84, 10.25, 27.12], [-1.0, 6.0, 26.44], [-5.7, 4.87, 25.79], [1.15, 4.47, 25.51], [-1.03, 8.25, 24.86], [-4.7, 10.91, 24.57], [1.1, 6.74, 23.91], [-4.48, 8.48, 23.33], [1.59, 4.14, 22.67], [-0.63, 5.88, 21.91], [-4.49, 10.24, 21.14], [1.64, 5.75, 20.0], [-4.13, 6.84, 20.13], [-0.98, 1.52, 35.71], [-6.94, 7.97, 34.51], [-0.8, 3.63, 33.91], [-6.53, 5.45, 33.44], [-0.46, 1.16, 32.76], [-2.87, 2.86, 32.24], [-6.22, 7.47, 31.51], [-0.48, 3.41, 30.89], [-4.11, 5.97, 30.56], [0.02, 0.82, 29.92], [-3.65, 3.41, 29.63], [-6.24, 5.26, 28.98], [-1.29, 3.97, 28.31], [-3.62, 5.63, 27.72], [-5.95, 7.28, 27.12], [-3.11, 3.02, 26.44], [-3.59, 7.84, 25.79], [-0.98, 1.54, 25.49], [-3.14, 5.29, 24.84], [-6.84, 7.74, 24.55], [-0.97, 3.84, 23.89], [-6.57, 5.31, 23.15], [-0.51, 1.05, 22.68], [-2.66, 2.78, 22.0], [-6.33, 7.52, 21.62], [-0.29, 3.38, 20.81], [0.11, 0.84, 19.87]], "relaxed_positions_A": [[-2.11, 7.32, 7.92], [-4.22, 7.07, 7.49], [-4.21, 6.05, 9.24], [-2.12, 8.88, 9.08], [-2.11, 10.34, 10.52], [-2.11, 7.37, 10.56], [-4.21, 7.35, 10.74], [-4.22, 10.27, 10.39], [-4.2, 8.96, 12.09], [-2.11, 5.91, 12.07], [-2.1, 7.44, 13.57], [-6.31, 4.46, 13.57], [-4.21, 10.42, 13.57], [-4.21, 7.44, 13.57], [-4.2, 6.0, 15.04], [-2.12, 8.91, 15.03], [-2.09, 10.37, 16.55], [-2.12, 7.36, 16.54], [-4.21, 7.45, 16.59], [-4.19, 10.4, 16.56], [-3.99, 8.97, 18.1], [-2.09, 5.91, 17.96], [-5.92, 4.67, 19.3], [-3.25, 9.68, 19.94], [-6.32, 7.32, 7.92], [-0.01, 1.12, 7.49], [-0.0, 0.1, 9.24], [-6.32, 8.88, 9.08], [2.1, 4.39, 10.52], [-6.32, 7.37, 10.56], [-0.0, 1.4, 10.74], [-0.01, 4.31, 10.39], [0.0, 3.01, 12.09], [-6.32, 5.91, 12.07], [-6.31, 7.44, 13.57], [2.1, 4.46, 13.57], [0.0, 4.46, 13.57], [0.0, 1.49, 13.57], [4.18, 5.96, 15.06], [2.12, 3.01, 15.05], [2.14, 4.44, 16.71], [-6.31, 7.46, 16.52], [-0.03, 1.46, 16.54], [0.01, 4.42, 16.48], [-0.15, 2.97, 17.99], [-6.24, 6.0, 17.84], [2.05, 3.07, 19.49], [0.32, 4.51, 19.34], [2.1, 7.32, 7.92], [-0.01, 7.07, 7.49], [-0.0, 6.05, 9.24], [-2.12, 2.93, 9.08], [-2.11, 4.39, 10.52], [2.1, 7.37, 10.56], [-0.0, 7.35, 10.74], [-4.22, 4.31, 10.39], [-4.2, 3.01, 12.09], [2.1, 5.91, 12.07], [2.1, 7.44, 13.57], [-2.1, 4.46, 13.57], [-4.21, 4.46, 13.57], [0.0, 7.44, 13.57], [0.0, 5.94, 15.06], [-2.11, 2.96, 15.02], [-2.09, 4.4, 16.56], [2.09, 7.36, 16.53], [-0.02, 7.37, 16.56], [-4.19, 4.42, 16.36], [-4.22, 3.03, 17.84], [1.98, 5.99, 17.99], [-2.44, 4.48, 19.36], [-4.27, 3.71, 19.79], [1.1, 4.54, 35.83], [-4.87, 10.99, 34.63], [1.27, 6.65, 34.03], [-4.46, 8.47, 33.56], [1.61, 4.18, 32.87], [-0.8, 5.88, 32.35], [-4.15, 10.49, 31.63], [1.59, 6.43, 31.0], [-2.03, 8.99, 30.68], [2.09, 3.84, 30.04], [-1.57, 6.43, 29.75], [-4.17, 8.28, 29.1], [0.78, 6.99, 28.43], [-1.55, 8.65, 27.83], [-3.88, 10.3, 27.24], [-1.03, 6.04, 26.56], [-5.73, 4.91, 25.91], [1.12, 4.52, 25.62], [-1.07, 8.3, 24.98], [-4.7, 10.92, 24.7], [1.05, 6.78, 24.02], [-4.49, 8.53, 23.42], [1.6, 4.28, 22.77], [-0.67, 5.92, 22.01], [-4.55, 10.28, 21.26], [1.62, 5.74, 20.03], [-4.3, 6.88, 20.11], [-1.01, 1.56, 35.83], [-6.98, 8.02, 34.63], [-0.83, 3.67, 34.03], [-6.56, 5.49, 33.56], [-0.49, 1.21, 32.87], [-2.9, 2.9, 32.35], [-6.26, 7.51, 31.63], [-0.52, 3.45, 31.0], [-4.14, 6.02, 30.68], [-0.01, 0.86, 30.04], [-3.68, 3.46, 29.75], [-6.28, 5.3, 29.1], [-1.32, 4.02, 28.43], [-3.65, 5.67, 27.83], [-5.98, 7.32, 27.24], [-3.14, 3.07, 26.56], [-3.63, 7.89, 25.91], [-1.01, 1.57, 25.6], [-3.16, 5.33, 24.95], [-6.84, 7.8, 24.65], [-1.01, 3.88, 24.01], [-6.61, 5.38, 23.26], [-0.64, 1.02, 22.79], [-2.71, 2.81, 22.13], [-6.43, 7.67, 21.77], [-0.37, 3.44, 20.88], [0.04, 0.88, 20.0]], "largest_force_eV_per_A": 0.074}, "notes_on_the_results": {"warnings": ["The joined cell has rearranged, moving an atom of Nb in NbO by 1.4 Å and an atom of Te in Ti₅Te₄ by 3.6 Å, and another search could end elsewhere.", "The crystals have begun to react or mix, and the values include that. These atoms have lost at least half of their shortest bonds to their own crystal, and are bonded to the other: 1 Nb of NbO (from O to Ti) and 1 Te of Ti₅Te₄ (from Ti to Nb)."]}, "run_times": ["structure search with the learned potential PET-MAD and D3 (126 atoms): 391 s on 16 vCPUs (AMD EPYC).", "r²SCAN+rVV10 relaxation of a slab in our DFT code, 3 runs (54 to 126 atoms): 96 to 1,026 s each on 16 vCPUs (Intel Xeon).", "r²SCAN+rVV10 single point of a slab in our DFT code (126 atoms): 180 s on 60 vCPUs (AMD EPYC).", "r²SCAN+rVV10 single point of a slab in our DFT code, 2 runs (54 to 72 atoms): 91 to 113 s each on 16 vCPUs (Intel Xeon)."]}